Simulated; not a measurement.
{"material": "amorphous As₉Se₉₁", "family": "selector and phase-change alloys", "design": {"base": "Se", "second": "As", "second_percent": 9, "third": null, "third_percent": 0, "fourth": null, "fourth_percent": 0}, "nominal_atomic_percent": {"As": 9.0, "Se": 91.0}, "method": "One cell of this glass, which learned potentials quenched from the melt and DFT then relaxed. One cell's values scatter about the glass's. The melts were cooled under a load, which was chosen to bring six trial glasses near their measured densities. So fast a quench leaves more disorder than a real glass has, and the composition may really crystallise or unmix. VASP then calculated the cells in r²SCAN+rVV10 at one k-point, without spin. A cell counts as relaxed if no force is over 0.15 eV/Å. A learned potential proposes how the ions follow a strain or a field, and directions in which it slides are pinned. That can leave one cell's modulus a fifth too high. The moduli are Voigt's averages, an upper bound. Neighbours are counted within 0.4 Å of the sum of their covalent radii but not across four-membered rings, and their means are over the atoms. The mean bond length averages each kind of bond's median. The formation energy is from the elements' crystals and molecules, whose runs had their own cutoff and k-meshes, with no correction. The electrons' responses are plain r²SCAN's. The spectrum is of independent electrons on a finer mesh, with the empty bands raised by HSE06's shift. Tauc's line is fitted where α is 100,000 to 400,000 per cm. The index is at 1550 nm, from that spectrum alone. The index leaves out the defects' absorption, below the Tauc gap or under 0.25 eV in r²SCAN. A nearly gapless cell's index can be a fifth from the others'.", "check_against_measurements": {"summary": "Against measurements on chalcogenide films and glasses, this method's mean error, and its root-mean-square error in a change, were: density 3% low and 4% (32 cases, and 1 with no value); Young's modulus 14% low and 20% (32 cases); index 7% high and 11% (18 cases); dielectric constant κ 4% high and 24% (8 cases, and 2 with no value); Tauc gap 22% low and 29% (27 cases). Over amorphous materials of all sorts, they were 1% high and 2% for 50 bond lengths, and 1% high and 13% for 53 coordination numbers. Between like materials the Tauc gap did no better than predicting no change. There were too few cases to judge dielectric constant κ. No formation energy or thermal conductivity was compared.", "properties": {"density": {"bar": "met", "least_change_taken_as_resolved": "10%"}, "Young's modulus": {"bar": "missed, with an error in a change of 20%, against a bar of 13% and 44% for predicting no change", "least_change_taken_as_resolved": "22%"}, "refractive index": {"bar": "missed, with an error in a change of 11%, against a bar of 3.5% and 22% for predicting no change", "least_change_taken_as_resolved": "13%"}, "mean bond length": {"bar": "missed, with an error in a change of 2.7% among films, against a bar of 2% and 22% for predicting no change", "least_change_taken_as_resolved": "4%"}, "mean coordination number": {"bar": "missed, with an error in a change of 13% (15% among films), against a bar of 10% and 69% for predicting no change", "least_change_taken_as_resolved": "17%"}}, "failed": {"Tauc gap, between like materials": "an error in a change of 29%, against a bar of 9% and 24% for predicting no change"}}, "atoms_in_the_cell": {"As": 8, "Se": 90}, "density_g_per_cm3": 4.276, "youngs_modulus_gpa": 12.172, "mean_coordination": 2.082, "mean_bond_length_angstrom": 2.374, "formation_energy_ev_per_atom": 0.056, "static_dielectric_constant": 8.184, "refractive_index": 2.649, "tauc_gap_ev": 1.491, "bulk_modulus_gpa": 10.823, "shear_modulus_gpa": 4.637, "electronic_dielectric_constant": 6.945, "hse06_gap_between_levels_at_gamma_ev": 1.856, "failures": [], "structure_from_the_learned_potential": {"cubic_cell_side_angstrom": 14.479, "positions_angstrom": {"As": [[12.563, 2.604, 7.445], [10.206, 3.905, 9.651], [13.412, 12.749, 10.005], [3.58, 5.51, 2.256], [3.594, 4.993, 12.309], [0.733, 13.573, 2.225], [8.115, 10.541, 11.096], [0.542, 9.596, 12.217]], "Se": [[12.589, 0.935, 4.35], [9.326, 2.664, 3.759], [8.045, 8.595, 14.121], [4.719, 6.806, 3.918], [6.121, 13.42, 9.993], [1.678, 3.148, 3.446], [11.365, 8.155, 9.303], [4.771, 9.192, 6.684], [7.75, 7.361, 9.687], [2.981, 1.056, 0.492], [5.446, 7.18, 9.882], [6.581, 0.668, 2.501], [13.617, 6.594, 1.695], [13.159, 11.157, 11.749], [0.499, 11.212, 2.685], [7.708, 1.328, 12.871], [1.869, 7.039, 6.517], [2.415, 2.913, 11.864], [1.579, 1.319, 4.937], [0.847, 0.909, 8.999], [13.694, 2.209, 0.703], [7.033, 5.694, 6.981], [3.529, 5.452, 6.976], [1.888, 13.391, 0.124], [7.961, 8.303, 4.549], [2.625, 14.107, 3.676], [4.971, 1.128, 7.084], [7.674, 3.621, 12.133], [2.327, 13.58, 8.697], [2.661, 8.99, 7.61], [4.751, 11.55, 9.749], [5.409, 13.274, 1.758], [8.289, 9.506, 8.911], [4.532, 10.396, 4.688], [8.923, 6.717, 6.073], [8.883, 0.527, 9.111], [6.719, 6.826, 13.35], [7.408, 12.192, 6.02], [12.088, 9.649, 7.645], [13.944, 3.441, 2.697], [11.085, 11.274, 14.475], [13.403, 7.248, 10.074], [13.208, 8.148, 13.132], [2.767, 4.212, 8.814], [4.97, 0.948, 9.415], [1.931, 6.007, 13.76], [6.927, 7.028, 2.942], [13.331, 3.586, 9.56], [7.758, 3.671, 9.806], [10.717, 1.584, 10.196], [10.631, 5.893, 14.033], [5.021, 7.898, 12.128], [11.389, 0.235, 13.328], [12.148, 13.337, 0.555], [7.028, 2.036, 6.349], [12.802, 6.692, 5.322], [0.097, 0.1, 11.069], [10.263, 4.678, 3.08], [11.412, 4.045, 12.83], [8.642, 12.947, 4.164], [9.978, 12.069, 10.931], [11.512, 8.645, 5.567], [12.977, 8.751, 0.873], [3.493, 11.381, 11.817], [5.334, 4.224, 1.16], [9.848, 12.92, 8.762], [13.91, 5.6, 8.443], [5.129, 2.48, 2.828], [12.323, 11.841, 5.199], [0.027, 7.173, 3.747], [9.554, 9.073, 12.396], [9.416, 1.164, 14.393], [3.834, 1.309, 12.84], [10.72, 0.947, 2.936], [13.658, 3.76, 13.434], [14.06, 3.749, 6.094], [12.162, 13.976, 6.158], [1.611, 10.399, 14.087], [0.151, 11.411, 5.007], [6.0, 13.222, 13.888], [6.398, 4.067, 5.368], [5.296, 11.079, 13.303], [2.397, 5.905, 10.426], [3.273, 7.294, 0.702], [8.197, 11.484, 2.375], [10.423, 3.866, 7.281], [9.064, 5.11, 1.075], [0.719, 11.826, 8.611], [10.24, 10.378, 1.992], [5.149, 12.524, 5.475]]}}, "structure_relaxed_by_dft": {"cubic_cell_side_angstrom": 14.411, "positions_angstrom": {"As": [[12.202, 2.373, 7.679], [9.931, 3.948, 9.675], [13.456, 12.954, 9.838], [3.866, 5.658, 2.377], [3.568, 4.986, 12.374], [0.572, 13.617, 2.31], [7.797, 10.477, 11.426], [0.273, 9.678, 11.702]], "Se": [[12.665, 0.924, 4.508], [9.489, 2.811, 3.811], [7.988, 8.442, 14.154], [5.1, 6.848, 4.037], [5.939, 13.401, 10.028], [1.722, 3.256, 3.51], [11.177, 8.015, 8.985], [4.267, 9.087, 6.921], [7.538, 7.536, 9.486], [3.122, 0.736, 0.63], [5.261, 7.188, 9.889], [6.696, 0.914, 2.542], [13.915, 6.826, 1.532], [12.798, 11.139, 11.265], [0.385, 11.237, 2.668], [7.609, 1.224, 12.745], [2.406, 6.054, 5.793], [2.382, 2.885, 12.179], [1.671, 1.35, 4.915], [0.842, 0.856, 8.788], [13.698, 2.318, 0.736], [7.14, 5.603, 6.901], [3.89, 5.038, 7.298], [1.41, 13.465, 0.053], [8.094, 8.437, 4.809], [2.606, 14.046, 3.588], [4.987, 1.051, 6.988], [7.477, 3.553, 12.163], [1.912, 13.47, 7.688], [2.125, 8.252, 6.743], [4.318, 11.706, 10.161], [5.804, 13.28, 1.991], [7.839, 9.822, 9.069], [4.719, 10.215, 4.861], [9.069, 6.649, 6.036], [8.961, 0.448, 8.826], [6.578, 6.731, 13.357], [7.56, 12.069, 6.274], [11.69, 9.596, 7.336], [13.912, 3.531, 2.733], [10.858, 11.225, 0.001], [13.363, 7.369, 9.64], [13.306, 7.731, 11.968], [2.732, 4.01, 9.023], [4.906, 0.993, 9.337], [2.029, 6.041, 13.956], [7.182, 7.424, 2.929], [13.212, 3.628, 9.486], [7.509, 3.784, 9.832], [10.51, 1.641, 10.228], [10.611, 5.914, 13.864], [5.035, 8.008, 12.092], [11.372, 0.226, 13.216], [12.085, 13.226, 0.489], [7.081, 1.899, 6.296], [13.449, 6.935, 5.172], [0.686, 14.364, 10.964], [10.377, 4.765, 2.945], [11.633, 4.172, 12.664], [8.806, 12.963, 4.476], [9.375, 12.32, 11.381], [11.598, 8.377, 5.291], [13.104, 8.81, 0.573], [3.232, 12.085, 12.23], [5.487, 4.352, 1.072], [9.89, 12.76, 9.133], [13.916, 5.213, 7.858], [4.863, 2.445, 2.401], [12.142, 11.791, 5.093], [0.523, 7.663, 3.48], [9.37, 8.876, 12.324], [9.346, 1.097, 14.245], [3.956, 1.328, 12.973], [10.84, 1.03, 3.022], [13.828, 3.901, 13.415], [13.76, 3.474, 6.176], [12.089, 13.837, 6.233], [0.566, 9.967, 14.095], [0.036, 11.297, 4.974], [6.415, 12.564, 14.167], [6.553, 3.953, 5.279], [4.665, 11.09, 13.818], [2.195, 5.766, 10.525], [3.396, 7.43, 0.839], [8.386, 11.598, 2.605], [10.203, 3.759, 7.3], [9.131, 4.908, 0.917], [0.509, 11.678, 8.37], [10.357, 10.339, 2.1], [5.28, 12.329, 5.713]]}}, "run_times": ["melt and quench on a learned NEP in LAMMPS, and an anneal on PET-MAD-S 1.6, 6 runs (97 to 104 atoms): 795 to 1,091 s each on 4 vCPUs (AMD EPYC, Intel Xeon).", "r²SCAN+rVV10 relaxation in VASP, 6 runs (97 to 104 atoms): 626 to 3,206 s each on 16 vCPUs (AMD EPYC, Intel Xeon).", "r²SCAN response to a field in VASP, 4 runs (98 to 104 atoms): 1,360 to 2,953 s each on 16 vCPUs (AMD EPYC, Intel Xeon).", "r²SCAN+rVV10 force constants in VASP, 4 runs (98 to 104 atoms): 493 to 861 s each on 16 vCPUs (AMD EPYC, Intel Xeon).", "r²SCAN+rVV10 elastic constants in VASP, with no result: 1,442 s on 16 vCPUs (AMD EPYC).", "HSE06 levels in VASP, 4 runs (98 to 104 atoms): 218 to 396 s each on 16 vCPUs (AMD EPYC).", "r²SCAN optical spectrum in VASP, 4 runs (98 to 104 atoms): 416 to 810 s each on 16 vCPUs (AMD EPYC, Intel Xeon).", "r²SCAN+rVV10 elastic constants in VASP, 5 runs (97 to 103 atoms): 1,001 to 1,856 s each on 16 vCPUs (AMD EPYC)."]}